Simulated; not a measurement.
{"formula": "C13H8BrClFNO", "space_group": "P-1", "property": "Bader charges", "method": {"name": "r²SCAN+rVV10, with Bader's analysis of the density", "program": "our DFT code", "known_error": "In our tests on over 100 crystals, our DFT code's and VASP's mean charges of an element differed by 0.01 e in the median, and by about 0.3 e at most, in perchlorates, where our DFT code's match a calculation with all the electrons."}, "notes": ["Sites are numbered by element in the order of the structure's list, and are given only where an element's atoms differ by 0.05 e or more.", "A Bader charge is not an oxidation state: in a salt it's usually smaller, and in an alloy it also counts how the atoms share the space.", "Our own script averages the atoms' charges, and gives any maximum of the density on a bond between two like atoms of a non-metal or metalloid to those atoms.", "The remaining notes are on the crystal's structure and ground state.", "In a crystal of molecules, the gap in r²SCAN+rVV10 was typically 35 to 45% narrower than by G₀W₀ in our tests."], "values": {"mean_charges_e": {"C": 0.18, "H": 0.15, "O": -1.21, "N": -1.34, "Br": -0.05, "Cl": -0.26, "F": -0.7}, "charges_of_unlike_sites_e": {"C1": 0.02, "C2": 0.06, "C3": -0.09, "C4": 0.06, "C5": 0.02, "C6": 0.68, "C7": 0.69, "C8": 0.01, "C9": 0.47, "C10": -0.02, "C11": 0.43, "C12": -0.01, "C13": 0.02, "H1": 0.08, "H2": 0.12, "H3": 0.07, "H4": 0.11, "H5": 0.63, "H6": 0.06, "H7": 0.07, "H8": 0.09}, "mean_basin_volumes_Å3": {"C": 9.7, "H": 5.9, "O": 16.5, "N": 14.2, "Br": 36.8, "Cl": 30.6, "F": 16.0}}, "structure": {"cell": {"a": 8.007, "b": 8.548, "c": 10.685, "alpha": 68.55, "beta": 68.58, "gamma": 62.59}, "sites": [["C", "2i", -0.0037, 0.3179, 0.4259], ["C", "2i", 0.047, 0.6638, 0.7921], ["C", "2i", 0.0784, 0.1572, 0.2157], ["C", "2i", 0.0856, 0.5849, 0.6863], ["C", "2i", 0.126, 0.1375, 0.4325], ["C", "2i", 0.1702, 0.0545, 0.3251], ["C", "2i", 0.2141, 0.0371, 0.5485], ["C", "2i", 0.3476, 0.5223, 0.2367], ["C", "2i", 0.35, 0.4446, 0.1427], ["C", "2i", 0.4323, 0.8444, 0.7616], ["C", "2i", 0.436, 0.7725, 0.6614], ["C", "2i", 0.4547, 0.4119, 0.3351], ["C", "2i", 0.4599, 0.2641, 0.1402], ["H", "2i", 0.0376, 0.6205, 0.4909], ["H", "2i", 0.1147, 0.5867, 0.8783], ["H", "2i", 0.1671, 0.1065, 0.6306], ["H", "2i", 0.2647, 0.6654, 0.2326], ["H", "2i", 0.3419, 0.8408, 0.4159], ["H", "2i", 0.3498, 0.9865, 0.7617], ["H", "2i", 0.4545, 0.4677, 0.4113], ["H", "2i", 0.4589, 0.21, 0.0633], ["O", "2i", 0.2942, 0.8846, 0.3275], ["N", "2i", 0.3415, 0.8737, 0.5534], ["Br", "2i", 0.1282, 0.0456, 0.0756], ["Cl", "2i", 0.241, 0.359, 0.6988], ["F", "2i", 0.2403, 0.5488, 0.05]], "relaxed_in": "r²SCAN+rVV10", "starting_structure": "a measured one from the Crystallography Open Database"}, "ground_state": {"method": "r²SCAN+rVV10", "program": "our DFT code", "energy_above_hull_meV_per_atom": 312, "magnetic_order": "none"}, "notes_on_the_results": {"notes": ["The basins leave out 2% of the cell, where the density is under 0.001 electrons per bohr³.", "The remaining notes are on the crystal's structure and ground state.", "Its volume ends 7% smaller than in the measured structure from which it began. The calculation leaves out thermal and zero-point expansion."]}, "run_times": {"this_property": ["Our DFT code, r²SCAN+rVV10 single point with Bader charges (52 atoms, 80 k-points): 38 s on 16 vCPUs (AMD EPYC)."]}}